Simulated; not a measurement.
{"formula": "CuInZrSe2S", "space_group": "Cmcm", "property": "Seebeck coefficient against doping and temperature", "of": {"carriers": "electrons"}, "method": {"name": "Boltzmann equation at a constant relaxation time, on r²SCAN's bands with spin–orbit coupling", "program": "The DFT code and BoltzTraP2 26.3.1", "known_error": "In our tests on 18 doped crystals with gaps under 1 eV in r²SCAN, it missed 76 measured coefficients by 24 μV/K in the median, and nine in ten by under 100. Our checks add no k-points between the lines that a note describes, so a value can occasionally be off by several times what they show, above all where many bands cross near an edge, as in a supercell."}, "notes": ["The undoped values hang on the gap, and the coefficient above all on the assumption that electrons and holes have the same relaxation time. At 300 K they hold only for a perfect crystal, since a real one's defects can outnumber so few carriers.", "Each mass is that of one parabolic band with as many electrons and the same conductivity or Seebeck coefficient. Those are of the electrons alone, and count the undoped crystal's own among them.", "The values without an axis are for grains of all orientations side by side.", "While one sign of carrier conducts, the coefficient depends on how the relaxation time changes with energy, and not on its length. The second set of values has scattering in proportion to the density of states, which in doped crystals missed measurements by more, nearly always falling short, and sometimes had the wrong sign.", "The highest power factor is sought among the dopings of 10¹⁷ to 10²¹ per cm³ that give the coefficient the carriers' own sign, and leave the Fermi level within 0.5 eV of the gap.", "Doping only moves the Fermi level in the static crystal's bands, which is crude at 10²¹ per cm³. Phonon drag and polarons are left out, and whether the crystal can be so doped or so heated isn't calculated.", "The remaining notes are on the crystal's structure and ground state.", "r²SCAN puts Cu's and Ag's filled d levels too high, so such a compound's gap is typically 0.6 to 1.1 eV too narrow, and can close."], "caution": "Some of these results are doubtful; see the notes after them.", "structure": {"cell": {"a": 3.806, "b": 14.279, "c": 9.879}, "sites": [["Cu", "4c", 0, 0.4661, 0.25], ["In", "4c", 0, 0.7334, 0.25], ["Zr", "4a", 0, 0, 0], ["Se", "8f", 0, 0.3688, 0.0506], ["S", "4c", 0, 0.0593, 0.25]], "relaxed_in": "r²SCAN", "starting_structure": "a calculated one from the Open Quantum Materials Database"}, "values": {"net_doping_per_cm3": [1e+18, 1e+19, 1e+20, 1e+21], "seebeck_coefficient_microvolt_per_K": {"300 K": [-514, -328, -185, -42], "600 K": [-242, -439, -259, -78], "900 K": [-17, -205, -290, -107]}, "seebeck_coefficient_with_scattering_by_density_of_states_microvolt_per_K": {"300 K": [-374, -187, -67, -36], "600 K": [180, -291, -172, -65], "900 K": [168, 66, -209, -82]}, "seebeck_coefficient_by_axis_microvolt_per_K": {"a": {"300 K": [-540, -352, -199, -45], "600 K": [-516, -460, -270, -82], "900 K": [-286, -377, -302, -109]}, "b": {"300 K": [-484, -298, -154, -24], "600 K": [261, -354, -226, -42], "900 K": [286, 182, -224, -72]}, "c": {"300 K": [-441, -254, -116, -6], "600 K": [136, -341, -190, -37], "900 K": [298, 166, -212, -94]}}, "conductivity_over_relaxation_time_1e18_per_ohm_m_s": {"300 K": [0.05, 0.49, 4.5, 38], "600 K": [0.088, 0.43, 4.1, 35], "900 K": [0.66, 0.75, 3.8, 32]}, "conductivity_over_relaxation_time_by_axis_1e18_per_ohm_m_s": {"a": {"300 K": [0.1, 1.0, 11, 100], "600 K": [0.16, 1.0, 10, 94], "900 K": [1.1, 1.5, 9.7, 86]}, "b": {"300 K": [0.015, 0.14, 1.2, 6.7], "600 K": [0.052, 0.1, 0.88, 5.5], "900 K": [0.47, 0.35, 0.73, 4.6]}, "c": {"300 K": [0.031, 0.28, 1.7, 5.4], "600 K": [0.048, 0.14, 1.1, 4.8], "900 K": [0.45, 0.35, 0.84, 4.5]}}, "undoped_seebeck_coefficient_microvolt_per_K": {"300 K": 216, "600 K": 55, "900 K": 7}, "undoped_seebeck_coefficient_with_scattering_by_density_of_states_microvolt_per_K": {"300 K": 598, "600 K": 302, "900 K": 175}, "undoped_seebeck_coefficient_by_axis_microvolt_per_K": {"a": {"300 K": -454, "600 K": -368, "900 K": -268}, "b": {"300 K": 690, "600 K": 400, "900 K": 292}, "c": {"300 K": 395, "600 K": 356, "900 K": 308}}, "undoped_conductivity_over_relaxation_time_1e18_per_ohm_m_s": {"300 K": 0.00039, "600 K": 0.083, "900 K": 0.66}, "undoped_conductivity_over_relaxation_time_by_axis_1e18_per_ohm_m_s": {"a": {"300 K": 0.00041, "600 K": 0.11, "900 K": 1.0}, "b": {"300 K": 0.00045, "600 K": 0.078, "900 K": 0.49}, "c": {"300 K": 0.00032, "600 K": 0.063, "900 K": 0.47}}, "undoped_carriers_of_each_sign_per_cm3": {"300 K": 2700000000000000.0, "600 K": 7.8e+17, "900 K": 7.9e+18}, "fermi_level_above_the_conduction_band_bottom_eV": {"300 K": [-0.07, -0.01, 0.07, 0.22], "600 K": [-0.21, -0.11, 0.02, 0.21], "900 K": [-0.25, -0.2, -0.05, 0.2]}, "conductivity_mass_in_electron_masses": {"300 K": [0.56, 0.57, 0.62, 0.75], "600 K": [0.66, 0.67, 0.68, 0.81], "900 K": [0.74, 0.75, 0.76, 0.89]}, "seebeck_mass_in_electron_masses": {"300 K": [1.2, 1.3, 1.8, 1.4], "600 K": [1.6, 1.7, 1.7, 1.4], "900 K": [1.6, 1.6, 1.5, 1.3]}, "highest_power_factor_over_relaxation_time_1e10_W_per_m_K2_s": {"300 K": 19, "600 K": 35, "900 K": 46}, "doping_at_that_power_factor_per_cm3": {"300 K": 3e+20, "600 K": 3e+20, "900 K": 4e+20}, "seebeck_coefficient_at_that_power_factor_microvolt_per_K": {"300 K": -129, "600 K": -168, "900 K": -178}, "gap_of_these_bands_eV": 0.41}, "ground_state": {"method": "r²SCAN", "program": "dft", "energy_above_hull_meV_per_atom": 48, "magnetic_order": "none"}, "notes_on_the_results": {"notes": ["The undoped crystal's own electrons and holes change the coefficient by 10 μV/K or more up to 10¹⁹ per cm³ at 600 K and up to 10¹⁹ at 900 K, and the second set's often at heavier doping and lower temperature too. Those values hang on the gap, and on giving electrons and holes the same relaxation time. r²SCAN usually makes a gap too narrow. HSE06 gives these bands a gap of 0.79 eV.", "The bands have a gap of 0.41 eV, against a gap of 0.42 eV without spin–orbit coupling.", "Within 0.3 eV of their bottom, the conduction bands have minima at Γ (one valley), at the zone-boundary point k = (0, 1, 0.5) (one valley, 0.11 eV higher) and at Γ (one valley, 0.26 eV higher). Here k is in the reciprocal axes of the conventional cell. Valleys with a barrier of under 15 meV between them count as one. Where two bands cross, the interpolation can make the crossing look like a valley.", "The sums count the calculated bands' states within 1.2 eV of the band edges, with BoltzTraP2's limit on the Fermi function's argument (fd._FD_XMAX) set to 60. For the second set, our script finds the mean squared velocity at each energy in bins of 0.005 meV, on up to eight randomly shifted k-meshes.", "BoltzTraP2 interpolated the bands from 583 k-points that symmetry leaves distinct, and misses further points near the edges by about 1 meV. The crystal's lattice planes lie up to 9.9 Å apart, so each k-point near a band edge was put on a line of 12 across the zone, at right angles to those planes. As a check, the sums were repeated with lines of half as many, and with a Fourier series that is smoother from one line to the next, each time with other random shifts. That changes the given tables of Seebeck coefficients and conductivities by 2% or less, with a coefficient's size taken as at least 86 μV/K and at most 500."]}, "run_times": {"this_property": ["r²SCAN+SOC single point with band energies, 4 runs (12 atoms, 80 k-points): from 23 s (bands at 25 k-points) to 66 s (bands at 71 k-points) on 16 vCPUs, summing to 2.6 min.", "r²SCAN+SOC single point with band energies, 2 runs (12 atoms, 80 k-points): 75 s (bands at 175 k-points) and 2.1 min (bands at 174 k-points) on 16 vCPUs (Intel Xeon).", "BoltzTraP2, band interpolation and Boltzmann transport, 3 runs (12 atoms, 10 bands): from 19 s to 32 s (both of those: 583 irreducible k-points) on 4 vCPUs (Intel Xeon), summing to 74 s.", "BoltzTraP2, band interpolation and search for valleys (12 atoms, 10 bands, 240 irreducible k-points): 6 s on 4 vCPUs (Intel Xeon).", "Together these used 1.7 vCPU-hours."]}}